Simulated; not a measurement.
{"formula": "K4U3O10", "space_group": "Cmmm", "property": "relaxed structure and formation energy", "method": {"name": "r²SCAN+U (U = 1 eV on uranium)", "program": "dft", "known_error": "On oxides and halides of Ce and uranium in our tests, it missed measured formation enthalpies by 0.04 eV per atom on average."}, "notes": ["A learned potential took the relaxation's first steps, and DFT finished it. No distortion of lower symmetry was looked for, except any that an order of spins or orbitals brings, so the crystal may be unstable against one.", "The values with spin–orbit coupling rest on a further run, with no atom moved and the spins started along c. All the others leave it out.", "The hull is built from a list of measured and predicted phases of these elements, in the same method. Most of those were relaxed by a learned potential and then loosely by DFT, which in a few left the potential's cell as it was.", "The energies of the metals with a U, and of O₂, F₂ and Cl₂, each have a shift that is fitted to measured formation enthalpies.", "A label such as K1 counts that element's sites, in the structure's order.", "The formation energy is relative to bcc K, uranium's fitted energy and O₂'s fitted energy.", "Our list of phases has no other structure of this formula, so none was compared.", "The moments on uranium are the spins alone, without the orbital moment, which opposes the spin and is usually as large or larger. The real moments on uranium, and their order, may be quite different, or they may vanish.", "Uranium has no stable isotope, so this crystal is radioactive.", "The formation energy isn't corrected for spin–orbit coupling.", "In our tests on UO₂, CeO₂ and CeF₃, the gap in r²SCAN+U was about 1 to 3 eV too narrow (against the measured gaps in Chen and Kaltsoyannis, J. Phys. Chem. C 126, 11426, 2022; Lukens et al., Chemical Science, 2023; and Itoh et al., Journal of Luminescence, 2009).", "With spin–orbit coupling a gap in r²SCAN+U is usually too narrow, so it needn't be nearer the real one than the gap without.", "r²SCAN+U can choose the wrong magnetic order, or give one to a crystal that really has none.", "With a U, an order of the f orbitals can distort a crystal far more than it really does."], "caution": "Some of these results are doubtful; see the notes after them.", "values": {"formation_energy_eV_per_atom": -3.011, "energy_above_hull_meV_per_atom": 20, "band_gap_eV": 1.33, "gap_is_direct": false, "least_direct_gap_eV": 1.37, "density_g_per_cm3": 6.02, "volume_Å3_per_atom": 16.72, "magnetic_order": "ferrimagnetic", "kind_of_order_is_decided_in_this_method": true, "net_moment_μB_per_formula_unit": 1.0, "band_gap_with_spin_orbit_eV": 1.07, "dimensions_of_bonding": 3, "is_polar": false, "nearest_neighbours_Å": {"U–O": 1.95, "K–O": 2.65}, "neighbours": {"K1 and K4": "9 O (1 at 2.65 to 2.68 and 8 at 3.01 to 3.05 Å)", "K2 and K3": "12 O at 3.00 to 3.05 Å [KO₁₂ cuboctahedron]", "U1, U2 and U4": "6 O at 1.96 to 2.20 Å [UO₆ octahedron, uneven bonds]", "U3": "6 O (1 at 1.95, 1 at 2.10 and 4 at 2.11 Å) [UO₆ octahedron]", "O1, O4, O5 and O6": "2 U at 2.10 to 2.20 Å (177 to 180° apart) and 4 K at 3.00 to 3.05 Å", "O2 and O3": "1 U at 1.95 to 1.96 Å and 5 K (1 at 2.65 to 2.68 and 4 at 3.05 Å)"}, "shortest_distances_of_other_pairs_Å": {"K–U": 3.67, "K–K": 3.99}, "lowest_mixture_of_other_formulas": [{"formula": "KUO3", "space_group": "Pm-3m", "share_of_atoms": 0.588, "formation_energy_eV_per_atom": -3.177, "structure_is_from": "the Materials Project"}, {"formula": "K2UO4", "space_group": "I4/mmm", "share_of_atoms": 0.412, "formation_energy_eV_per_atom": -2.821, "structure_is_from": "the Materials Project"}], "energy_above_that_mixture_meV_per_atom": 20}, "structure": {"cell": {"a": 6.103, "b": 30.528, "c": 6.103}, "sites": [["K", "4i", 0, 0.2922, 0], ["K", "4i", 0, 0.4292, 0], ["K", "4j", 0, 0.0708, 0.5], ["K", "4j", 0, 0.2079, 0.5], ["U", "2a", 0, 0, 0], ["U", "2c", 0.5, 0, 0.5], ["U", "4i", 0, 0.1404, 0], ["U", "4j", 0, 0.359, 0.5], ["O", "4i", 0, 0.0715, 0], ["O", "4i", 0, 0.2043, 0], ["O", "4j", 0, 0.2947, 0.5], ["O", "4j", 0, 0.4303, 0.5], ["O", "8o", 0.2481, 0, 0.2481], ["O", "16r", 0.2451, 0.139, 0.2448]], "relaxed_in": "r²SCAN+U (U = 1 eV on uranium)", "before_relaxation": {"source": "a calculated one from the Alexandria database", "space_group": "I4/mmm", "cell": {"a": 4.334, "c": 30.831}, "sites": [["K", "4e", 0, 0, 0.292], ["K", "4e", 0, 0, 0.4294], ["U", "2a", 0, 0, 0], ["U", "4e", 0, 0, 0.1401], ["O", "4c", 0, 0.5, 0], ["O", "4e", 0, 0, 0.0702], ["O", "4e", 0, 0, 0.2041], ["O", "8g", 0, 0.5, 0.1387]]}}, "notes_on_the_results": {"notes": ["The crystal's structure is within 0.1 Å of space group I4/mmm.", "The crystal's relaxation began in space group I4/mmm with 17 atoms in the primitive cell, and didn't keep that symmetry.", "Through their 6 O, U1 and U2 each share corners with 6 U (U–O–U 180°). Through their 6 O, U3 and U4 each share corners with 5 U (U–O–U 177 to 180°). That count leaves out K.", "Against the structure on which the magnetic orders were first compared, the lowest one's relaxation shifts atoms by up to 0.04 Å.", "Occupations of the f shells' natural orbitals, out of 1 for each spin, with U = 1 eV on uranium: U2, majority 1.00, 0.25, 0.22 × 2, 0.08 × 2, 0.07 and minority 0.18, 0.16 × 2, 0.08 × 2, 0.07, 0.00; U1, majority 1.00, 0.24 × 2, 0.20, 0.09, 0.08 × 2 and minority 0.17 × 2, 0.15, 0.08 × 3, 0.00; U4, majority 1.00, 0.31, 0.19 × 2, 0.09 × 2, 0.06 and minority 0.23, 0.15 × 2, 0.09 × 2, 0.06, 0.00; U3, 0.34, 0.26 × 2, 0.14 × 2, 0.12, 0.00 in both spins. These 5f orbitals are found without spin–orbit coupling, which would mix them, so the real states are combinations of them.", "The electrons with a U may settle in several states, and this is the lowest that a search found in this cell. The orbitals with a U have less symmetry than the starting structure, and the atoms were free to follow.", "The band gap runs from the top of the valence bands at the zone-boundary point k = (0.5, 0.5, 0.5) in the majority spin to the bottom of the conduction bands at the zone-boundary point k = (0, 1, 0) in the other. The least direct gap within one spin lies at the zone-boundary point k = (0, 0, 0.5). Here k is in the reciprocal axes of the conventional cell.", "Its band edges weren't searched for again with spin–orbit coupling, so its gap with that may be too wide."]}, "run_times": {"relaxation_and_ground_state": ["The learned potential PET-OMat, first guess at the structure, which DFT may not use (17 atoms): 9 s on 4 vCPUs (Intel Xeon).", "r²SCAN+U single point, 15 runs: from 46 s (17 atoms, 128 k-points, light settings) to 3.4 min (17 atoms, 128 k-points, spin-polarised, light settings) on 4 vCPUs (Intel Xeon), summing to 22 min.", "r²SCAN+U single point, 10 runs (spin-polarised): from 20 s (17 atoms, 200 k-points, light settings) to 5.8 min (34 atoms, 64 k-points, light settings) on 16 vCPUs, summing to 14 min.", "r²SCAN+U search for the lowest filling of the orbitals, 3 runs (spin-polarised, light settings): from 56 s (34 atoms, 9 k-points) to 4.6 min (17 atoms, 25 k-points) on 4 vCPUs (Intel Xeon), summing to 9.9 min.", "r²SCAN+U relaxation, 3 runs (spin-polarised): from 2.4 min (17 atoms, 144 k-points, 7 steps) to 6.7 min (34 atoms, 30 k-points, 10 steps) on 16 vCPUs (Intel Xeon), summing to 12 min.", "r²SCAN+U single point with band energies, 3 runs (34 atoms, spin-polarised): from 73 s (72 k-points, bands at 40 k-points) to 86 s (20 k-points, bands at 13 k-points) on 16 vCPUs, summing to 3.9 min.", "r²SCAN+U+SOC single point with band energies (34 atoms, 20 k-points, bands at 13 k-points): 15 min on 16 vCPUs (Intel Xeon).", "Together these used 14 vCPU-hours."]}}